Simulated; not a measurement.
{"formula": "MnSi", "space_group": "P2_13", "property": "Raman spectrum", "method": {"name": "harmonic modes at Γ, from force constants by displacements in r²SCAN", "program": "The DFT code, with our own scripts for the modes and their symmetries", "known_error": "In our tests on 8 metals, half of 23 measured Raman lines were met within 2.1%, but three were 13 to 15% off."}, "notes": ["The lines' areas aren't calculated.", "Scattering by magnons is left out.", "The k-points can move a metal's low modes far: in our tests a denser mesh raised one by half in one metal, and made a large imaginary one real in another.", "The remaining notes are on the crystal's structure and ground state.", "r²SCAN can give a metal moments that are too large, or that the real one lacks, and can choose the wrong order."], "caution": "Some of these results are doubtful; see the notes after them.", "values": {"lines_allowed_by_symmetry": 9, "strongest_line_cm-1": null, "strongest_line_percent_of_area": null, "strongest_line_efficiency_1e-9_per_cm_per_sr": null, "total_efficiency_1e-9_per_cm_per_sr": null, "lines": [{"frequency_cm-1": 194, "symmetry": "E", "kinetic_energy_and_motion": "Mn 59%, Si 41%"}, {"frequency_cm-1": 201, "symmetry": "T", "kinetic_energy_and_motion": "Mn 62%, Si 38%"}, {"frequency_cm-1": 222, "symmetry": "T", "kinetic_energy_and_motion": "Mn 78%, Si 22%"}, {"frequency_cm-1": 267, "symmetry": "A", "kinetic_energy_and_motion": "Mn 99%"}, {"frequency_cm-1": 308, "symmetry": "T", "kinetic_energy_and_motion": "Si 61%, Mn 39%; stretches Mn–Si"}, {"frequency_cm-1": 311, "symmetry": "E", "kinetic_energy_and_motion": "Si 59%, Mn 41%; stretches Mn–Si"}, {"frequency_cm-1": 337, "symmetry": "T", "kinetic_energy_and_motion": "Si 67%, Mn 33%; stretches Mn–Si"}, {"frequency_cm-1": 397, "symmetry": "A", "kinetic_energy_and_motion": "Si 99%; stretches Mn–Si"}, {"frequency_cm-1": 447, "symmetry": "T", "kinetic_energy_and_motion": "Si 77%, Mn 23%; stretches Mn–Si"}], "optical_modes_by_where_symmetry_allows_them": {"Raman": "2A + 2E", "Raman and infrared": "5T"}}, "structure": {"cell": {"a": 4.557}, "sites": [["Mn", "4a", 0.1109, 0.1109, 0.1109], ["Si", "4a", 0.4047, 0.4047, 0.4047]], "relaxed_in": "r²SCAN", "starting_structure": "a measured one from the Crystallography Open Database"}, "measured": ["The measured highest Raman-active phonon that isn't an LO mode is 452 cm⁻¹, at 17 K, by Raman scattering, on a single crystal (Eiter et al., arXiv:1401.2003, 2014).", "A measured frequency includes anharmonicity, which a harmonic one leaves out, and a mode that the measurement doesn't see can lie higher."], "ground_state": {"method": "r²SCAN", "program": "dft", "energy_above_hull_meV_per_atom": 0, "magnetic_order": "ferromagnetic"}, "notes_on_the_results": {"notes": ["In r²SCAN the crystal has no gap, so any laser would be in resonance.", "A separate calculation of its harmonic spectrum, by frozen waves, found no imaginary mode at its own wavevectors."]}, "run_times": {"this_property": ["r²SCAN finite-difference Γ-point phonons with their ground state (8 atoms, 1,024 k-points, spin-polarised): 3.5 min on 16 vCPUs (AMD EPYC)."]}}